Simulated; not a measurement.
{"formula": "YSc2Au4Zn", "space_group": "R-3m", "property": "electric field gradients and quadrupole couplings", "method": {"name": "r²SCAN", "program": "dft", "known_error": "These runs use's own PAW data, which differ from the ground state's."}, "notes": ["The gradients are for atoms at rest. Vzz is the tensor's principal value of largest size. A coupling is the size of eQVzz/h, for the isotope's tabulated quadrupole moment Q (Stone, IAEA, INDC(NDS)-0833, 2021). A site's number counts its element's sites in the structure's order.", "Spin–orbit coupling is left out, which can move the gradients at and beside Au. In our tests it moved some heavy elements' by next to nothing, and Bi's in Bi₂Se₃ by over half."], "caution": "Some of these results are doubtful; see the notes after them.", "structure": {"cell": {"a": 4.681, "c": 24.827}, "sites": [["Y", "3a", 0, 0, 0], ["Sc", "6c", 0, 0, 0.2392], ["Au", "6c", 0, 0, 0.1228], ["Au", "6c", 0, 0, 0.3916], ["Zn", "3b", 0, 0, 0.5]], "relaxed_in": "r²SCAN", "starting_structure": "a calculated one from the Alexandria database"}, "values": {"sites": {"Y": {"Vzz_1e21_V_per_m2": -5.57, "asymmetry": 0.0}, "Sc": {"Vzz_1e21_V_per_m2": 3.76, "asymmetry": 0.0, "isotope": "45Sc", "quadrupole_coupling_size_MHz": 20.0, "highest_NQR_line_MHz": 4.28}, "Au1": {"Vzz_1e21_V_per_m2": -3.48, "asymmetry": 0.0, "Vzz_axis": "along c (along its bonds to Sc and Y)", "isotope": "197Au", "quadrupole_coupling_size_MHz": 46.1, "highest_NQR_line_MHz": 23.0}, "Au2": {"Vzz_1e21_V_per_m2": -6.6, "asymmetry": 0.0, "Vzz_axis": "along c (towards a neighbouring Zn)", "isotope": "197Au", "quadrupole_coupling_size_MHz": 87.3, "highest_NQR_line_MHz": 43.7}, "Zn": {"Vzz_1e21_V_per_m2": -1.55, "asymmetry": 0.0, "isotope": "67Zn", "quadrupole_coupling_size_MHz": 4.58, "highest_NQR_line_MHz": 1.37}}}, "ground_state": {"method": "r²SCAN", "program": "dft", "energy_above_hull_meV_per_atom": 78, "magnetic_order": "none"}, "notes_on_the_results": {"notes": ["By Löwdin's projections in the DFT code, Au1's d orbitals hold 9.62 electrons, and dxy + dx²−y² − (dxz + dyz)/2 − dz² is +0.01, with z along the axis of Vzz; Au2's d orbitals hold 9.62 electrons, and dxy + dx²−y² − (dxz + dyz)/2 − dz² is −0.03, with z along the axis of Vzz. These counts move charge from anions to cations, so they compare only between sites with like neighbours, and to about 0.03 electron. A positive imbalance makes Vzz more positive, but uneven p orbitals, which aren't counted, often outweigh it.", "The gradient at Au1 and Au2 is less sure than the known error says. Those of linear gold(I) were 11 to 38% too small, and those of square-planar gold(III) up to 1.9 mm/s off, most of all where the measured one is near zero.", "At Y, Sc and Zn, a coarser mesh of k-points may change the gradient by up to a quarter, or by 0.04 × 10²¹ V/m² where it is small."]}, "run_times": {"this_property": ["r²SCAN single point with electric field gradients (8 atoms, 2,916 k-points): 2.9 min on 4 vCPUs (Intel Xeon).", "r²SCAN single point with electric field gradients on a coarser k-mesh as a check (8 atoms, 1,372 k-points): 60 s on 4 vCPUs (Intel Xeon).", "r²SCAN single point (8 atoms, 578 k-points): 17 s on 4 vCPUs (AMD EPYC).", "Together these used 17 vCPU-minutes."]}}